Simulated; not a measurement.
{"formula": "BaTiO3", "space_group": "R3m", "property": "second-order optical susceptibility", "method": {"name": "r²SCAN perturbation theory to third order, for the electrons at low frequency with the ions held", "program": "The DFT code, with our own scripts for the figures over directions", "known_error": "In our tests on 17 crystals with gaps over 1.5 eV in r²SCAN, a main entry was typically 15% from the one measured with infrared light and at worst 3 times it, in NaNO₂, and small entries were far rougher."}, "notes": ["The response has local fields but no excitons, and keeps r²SCAN's own gap, which is about 2.9 eV on its k-mesh, though a mesh can miss the band edges.", "d is half of χ⁽²⁾, in Voigt's notation with x along a and z along c. Symmetry, and Kleinman's at low frequency, gives the entries that aren't listed, and all change sign in the inverted crystal.", "A powder's d is Kurtz and Perry's root mean square over orientations, which ignores phase matching. The largest d is a size, without its sign.", "The remaining notes are on the crystal's structure and ground state.", "The gap in r²SCAN is typically 20 to 30% too narrow, by our tests."], "structure": {"cell": {"a": 5.68, "c": 6.994}, "sites": [["Ba", "3a", 0, 0, 0], ["Ti", "3a", 0, 0, 0.4866], ["O", "9b", 0.1635, 0.8365, 0.3496]], "relaxed_in": "r²SCAN", "starting_structure": "a measured one from the Crystallography Open Database"}, "values": {"powder_d_pm_per_V": 13.4, "largest_d_with_pump_and_harmonic_polarised_alike_pm_per_V": 20.9, "light_polarised_for_that_d": "along c", "d_pm_per_V": {"d33": 20.9, "d31": 7.82, "d22": 1.19}, "refractive_indices_for_light_polarised": {"across c": 2.328, "along c": 2.219}, "miller_ratio_pm_per_V": 0.174}, "measured": ["Measured on BaTiO3 (P4mm): refractive index 2.4 (single crystal, at 633 nm, in the basal plane).", "Measured on BaTiO3 (phase not stated): refractive index 2.4 (single crystal, at 550 nm, along c, tetragonal 4mm).", "Measured on BaTiO3 (P4mm): refractive index 2.4164 (at 632.8 nm, in the basal plane, 298 K).", "Measured on BaTiO3 (tetragonal, P4mm): refractive index 2.365 (at 546 nm, along c, 298 K).", "Measured on BaTiO3 (P4mm): refractive index 2.44 (at 546 nm, in the basal plane).", "Measured on BaTiO3 (P4mm): refractive index 2.4 (at 500 nm, along c)."], "ground_state": {"method": "r²SCAN", "program": "dft", "energy_above_hull_meV_per_atom": 0, "magnetic_order": "none"}, "notes_on_the_results": {"notes": ["Miller's ratio is the powder's d over the cube of the mean linear susceptibility. The run bounds its own numerical error at 0.18 pm/V in an entry of d."]}, "run_times": {"this_property": ["r²SCAN DFPT Raman tensors and χ⁽²⁾ with their ground state (5 atoms, 4×4×4 k-mesh, 8×8×8 k-mesh for the field's response in a reduced basis): 60 s on 16 vCPUs (AMD EPYC)."]}}